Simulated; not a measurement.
{"title": "A matched pair for the selective deposition of Mo: Mo(PhEt)₂, with EtOH as the inhibitor, on Mo(110) and on Si₃N₄", "precursor": "Mo(PhEt)₂ [bis(ethylbenzene)molybdenum]", "inhibitor": "EtOH [ethanol]", "co-reactant": "H₂ [hydrogen]", "series": ["Selective deposition: each precursor, after EtOH [ethanol], on two surfaces. The first is bare Mo(110), and the second is amorphous Si₃N₄ with 4.3 NH₂ and 4.3 NH per nm²", "Selective deposition: Mo(PhEt)₂ [bis(ethylbenzene)molybdenum], after each inhibitor, on two surfaces. The first is bare Mo(110), and the second is amorphous Si₃N₄ with 4.3 NH₂ and 4.3 NH per nm²"], "method": "Plane-wave PAW DFT, on periodic slabs. Learned potentials quenched any glass and proposed the poses and paths, and r²SCAN+rVV10 refined the lowest, so it gives the structures, bond lengths and charges. The other functionals' energies are single points on those structures, with hybrids only where the slab has a gap. A lower pose or path may exist, and only a few sorts of first reaction were searched. On a layer those were up to three sorts at what is left of the surface, and one attack on the inhibitor.", "known_errors": "Such calculations failed our test of whether they predict a measured selectivity. A kinetic rule, which we fixed beforehand, turned their energies into a call of growth on one surface, on the other, or with no selectivity. It was right for 22 of 50 published cases (44%), where always saying “no selectivity” is right for 25. Of the 25 selective cases it got 6 and had 3 backwards, and it called 9 of the other 25 selective. Where all the functionals agreed it was right for 19 of 38. On 24 further cases it got 11, as does that same guess. This tests the slabs, the energies and that rule together, and says nothing of any one energy's accuracy. The simpler comparisons of rates that are given here weren't tested themselves, and neither they nor the methods' agreement should be read as a forecast of whether or where a film grows. Each surface is one small, ideal patch, which is taken to stay as it is. A rate is that of the most reactive site that was found, however scarce, so a face with few such sites can seem as reactive as one with many. Steps, grain boundaries, dirt, later reactions, the precursor's decomposition in the gas and the growth of nuclei are left out, so a ratio of first steps' rates isn't a film's selectivity. This method's transition states missed our check against measurements: r²SCAN+rVV10 put 18 of 19, mostly of small molecules on silicon and metals, lower against the gas than experiments do, and was off by 0.38 eV on average (76% of their mean size, or 3.7 decades in a rate at 250 °C), and rev-vdW-DF2 by 0.30 eV (59%). A second check judged r²SCAN+rVV10's mean errors by pass marks that we fixed beforehand. Its measurements are mostly of small molecules, and its desorptions mostly of weakly bound ones, near 200 K. The 55 free-energy barriers to desorption from metals were 22% off, mostly too high, which passes, but is no better than guessing one value for all (rev-vdW-DF2 was 30% off, mostly too low, and misses). Without Au and Ag r²SCAN+rVV10's error is 32%, which would miss. The 31 on bare oxides and graphite were 18% off, which passes (rev-vdW-DF2 was 29% off, and misses). The 20 prefactors of desorption were 1.5 decades off, mostly too high, which only just passes, but is no better than guessing one value for all. The 16 free-energy barriers to a first reaction on metals were 26% off, mostly too low, which misses (rev-vdW-DF2 was 26% off, mostly too low, and misses). The 14 free-energy barriers to a layer's decomposition on metals were 51% off, mostly too high, which misses, and is no better than guessing one value for all (rev-vdW-DF2 was 50% off, and misses). The worst was four times too high, in a perfect layer that left its fragments no free site, and 3 more layers gave no value. The 10 chances that a precursor reacts at a collision were 4.2 decades off, too high in 8, which misses, and is no better than guessing one value for all (rev-vdW-DF2 was 4.0 decades off, too high in 8, and misses). About half of those references are our estimates from the dose that saturates a face, whereas the calculation is for its best site. The 12 chances that H₂ or CH₄ reacts at a collision with a metal were 1.6 decades off, too high in 12, which passes (rev-vdW-DF2 was 1.0 decades off, too high in 10, and passes). The 43 full layers' densities were 27% off, which misses. On metals the outcome was right for 42 of 43 molecules that react on heating, and 18 of 27 that leave whole, which misses. Another 5 of its slowest cases hadn't ended. No rate was checked for a precursor of Mo, Ru or Hf, on a native oxide, or for any precursor on a layer. The Si₃N₄ slab isn't in its lowest form. The values here count from the slab as it was prepared, unless they say otherwise.", "definitions": "Energies are electronic ones, in eV, with no zero-point term. A binding energy, a top and a reaction energy count from the surface and the molecule apart, and are negative where they lie lower. A reaction's top is its highest saddle, or what stands in for one, and its products may lie higher still. Its barrier is that top above the whole molecule's bound state, as it's given. No barrier was searched between that state and the gas or a path's start, so the desorption barrier is taken as the binding's size. A reaction's values are those of the site where its path was followed, and its product may lie lower at another. A table of the fastest reaction's rates takes each method's own fastest at each temperature. But on a layer each reaction's way in from the gas was followed too, and gives the top where it's the harder step. A layer's loss counts from the intact layer, with any co-reactant apart. It's that of one of the better-held molecules, so a weaker one may go sooner, and the last ones later. A method that has no value for it is given r²SCAN+rVV10's in the fates. Those and the uptakes are a freshly dosed layer's, before any co-reactant. A star marks what is bound to the surface, and ·H a molecule or ligand that has taken up a hydrogen.", "rates": {"about": "Rates are by transition-state theory, from each named method's energies on r²SCAN+rVV10's structures, with a value for each temperature. The spread is the range of the methods' logarithms. rev-vdW-DF2 and optB88-vdW are close kin, so their agreement shows little. Gases are ideal, with their translation, rigid rotation, symmetry number and spin. Calculated vibrations are r²SCAN+rVV10's harmonic ones, of the whole molecule and of the surface's light atoms that it engages. A small imaginary one counts as real, and any under 50 cm⁻¹ is raised to that. Estimated vibrations come from a rule of ours, which turns a gas's rigid motions into soft vibrations and is fitted to calculated ones, so their prefactors are only typical ones. On 919 calculated states, most of them outside that fit, it misses the free energy's thermal part by 12% on average (about 13-fold in a rate at 280 °C), and by far more with bulky ligands, so it's shifted to match a like calculated state where there is one. For a bulky precursor that is bonded or reacting on an insulator's layer, that shift instead comes from fits of ours to how tightly its structure is held, made on about 4,000 calculated states. With each face left out in turn, they miss those states' thermal part by 5% on average (about threefold in a rate at 250 °C). They're less sure in the most crowded states, and at a top that is no saddle. On a conductor's layer the same fits are used, and are less sure, since they were made on insulators. They're corrected there by half of their mean miss on the clean face, for that precursor or else for others. Every site is taken to cover 0.2 nm², to match the calculated one, to ignore its neighbours and to trap each molecule that strikes it while it's empty. Desorption follows from that by detailed balance. “At once” marks a constant over kT/h, about 10¹³ s⁻¹, where this theory fails and no spread is given. A reaction's rate is how fast an unreacted site is converted for good, if that were its only reaction. A product can fall back until its by-product leaves, or until a further step uses it up, which is assumed to take a second. Only the time that a site spends unreacted is counted, so a rate can exceed that step's. A layer's group that leaves as a molecule counts as lost only once it's in the gas. An H atom that splits off an arriving molecule on a metal is assumed not to return. The rate includes the wait for a molecule, so it can't exceed the collisions, and methods that all reach that limit may still differ on the barrier. Tunnelling, other conformers and a weakly bound molecule's free gliding are left out, so the spread isn't the whole error. These are single steps on an ideal face, and not rates of growth.", "celsius": [150, 250, 350], "pressures_Pa": {"precursor": 10, "inhibitor": 100, "co-reactant": 100}}, "surfaces": {"Mo(110)": {"is": "bare Mo(110)", "work_function_eV": {"r²SCAN+rVV10": 4.74}}, "Si₃N₄": {"is": "amorphous Si₃N₄ with 4.3 NH₂ and 4.3 NH per nm²", "note": "This is one patch of 1.2 nm² of one glass, whose sites differ from each other and from other patches'. Its top has tetrahedra that share an edge, which may be unusually reactive.", "slab's_band_edges_from_the_vacuum_eV": {"r²SCAN+rVV10": {"highest_filled": -4.53, "lowest_empty": -0.76}, "HSE06-D3(BJ)": {"highest_filled": -5.15, "lowest_empty": -0.75}}}}, "inhibitor_on_the_clean_surfaces": {"Mo(110)": {"cell": "1.12 nm², 64 atoms before the gas, 3×3 k-points and 540 eV", "whole_molecule": {"held_by": "2 bonds between its O and the face's Mo", "shortest_distances_Å": {"its O to the face's Mo": 2.36}, "its_most_stretched_bond": "C–O, by 3%", "bader_charge_of_the_bound_molecule_e": -0.04, "binding_energy_eV": {"r²SCAN+rVV10": -1.08, "optB88-vdW": -0.96}, "vibrations": "calculated", "desorption": {"log10_prefactor_per_second_at_250_C": 16.7, "log10_rate_constant_per_second": {"r²SCAN+rVV10": [4.9, 7.1, 8.7], "rev-vdW-DF2": [6.8, 8.7, 10.0], "optB88-vdW": [6.4, 8.4, 9.7], "spread": [1.9, 1.6, 1.3]}}}, "fastest_reaction_by_r²SCAN+rVV10_at_250_C": {"equation": "EtOH → OEt* + H*, by O–H scission", "sort": "scission of its O–H bond", "lengths_at_its_top_Å": {"O–H, parting": 1.18}, "bader_charge_of_the_gas's_atoms_at_its_end_e": -1.13, "barrier_eV": {"r²SCAN+rVV10": 0.26, "rev-vdW-DF2": 0.23, "optB88-vdW": 0.26, "spread": "0.03 eV (12%)"}, "top_eV": {"r²SCAN+rVV10": -0.83, "rev-vdW-DF2": -0.69, "optB88-vdW": -0.69, "spread": "0.14 eV (17%)"}, "vibrations": "calculated", "log10_prefactor_per_second_at_250_C": 13.0}, "log10_rate_of_the_fastest_reaction_per_site_per_second": {"r²SCAN+rVV10": [5.6, 5.5, 5.5], "rev-vdW-DF2": [5.6, 5.5, 5.5], "optB88-vdW": [5.6, 5.5, 5.5], "spread": [0.0, 0.0, 0.0]}, "other_reactions": [{"equation": "EtOH → C₂H₅O* + H*, by C–H scission"}]}, "Si₃N₄": {"cell": "1.16 nm², 105 atoms before the gas, 1×1 k-points and 540 eV", "whole_molecule": {"held_by": "1 hydrogen bond between its H and the face's N and 2 hydrogen bonds between its O and the face's H", "shortest_distances_Å": {"its H to the face's N": 1.91, "its O to the face's H": 2.01}, "bader_charge_of_the_bound_molecule_e": -0.04, "binding_energy_eV": {"r²SCAN+rVV10": -0.88, "rev-vdW-DF2": -0.81, "optB88-vdW": -0.9, "HSE06-D3(BJ)": -0.88, "ωB97M-V": -0.84, "spread": "0.09 eV (10%)"}, "vibrations": "calculated", "desorption": {"log10_prefactor_per_second_at_250_C": 16.6, "log10_rate_constant_per_second": {"r²SCAN+rVV10": [7.3, 9.1], "rev-vdW-DF2": [8.1, 9.7, 10.8], "optB88-vdW": [7.1, 8.9, 10.1], "HSE06-D3(BJ)": [7.4, 9.1], "ωB97M-V": [7.8, 9.5, 10.6]}}}, "fastest_reaction_by_r²SCAN+rVV10_at_250_C": {"equation": "EtOH → OEt* + H*, by O–H scission, opening one of the face's Si–N bonds", "doubts": ["Some of these results are doubtful; see the notes after them."], "sort": "scission of its O–H bond", "lengths_at_its_top_Å": {"O–H, parting": 1.87, "N–Si, parting": 1.9, "H–N, forming": 1.02, "O–Si, forming": 2.41}, "bader_charge_of_the_gas's_atoms_at_its_end_e": -0.49, "barrier_eV": {"r²SCAN+rVV10": 1.29, "rev-vdW-DF2": 1.23, "optB88-vdW": 1.26, "HSE06-D3(BJ)": 1.37, "ωB97M-V": 1.35, "spread": "0.14 eV (11%)"}, "top_eV": {"r²SCAN+rVV10": 0.41, "rev-vdW-DF2": 0.42, "optB88-vdW": 0.36, "HSE06-D3(BJ)": 0.49, "ωB97M-V": 0.51, "spread": "0.15 eV (37%)"}, "vibrations": "calculated", "notes_on_the_results": {"doubts": ["Its reaction energy is that of a lower form of the product, to which no way was calculated."]}}, "log10_rate_of_the_fastest_reaction_per_site_per_second": {"r²SCAN+rVV10": [-4.8, -3.8, -3.2], "rev-vdW-DF2": [-4.9, -3.9, -3.7], "optB88-vdW": [-4.2, -3.3, -2.9], "HSE06-D3(BJ)": [-5.8, -4.6, -3.9], "ωB97M-V": [-6.0, -4.8, -3.9], "spread": [1.8, 1.5, 1.0]}, "other_reactions": [{"equation": "NH₂* + EtOH → OEt* + NH₃"}]}}, "inhibitor_layers": {"Mo(110)": {"form": "a layer of C₂H₅O from EtOH, held by O–Mo bonds (EtOH → C₂H₅O* + ½ H₂)", "molecules_in_the_cell": 9, "molecules_per_nm2": 5.9, "height_Å": 4.6, "bonds_to_the_face": {"O–Mo": {"for_each_molecule": 2.9, "mean_Å": 2.21}}, "share_of_the_face_hidden_from_above": 0.95, "widest_opening_from_above_Å": 1.1, "widest_opening_with_one_missing_Å": 2.2, "energy_of_adding_the_first_eV": {"r²SCAN+rVV10": -2.02, "rev-vdW-DF2": -1.87, "optB88-vdW": -1.95, "spread": "0.15 eV (7%)"}, "loss_by_heat": {"equation": "C₂H₅O* → C₂H₅* + O*", "doubts": ["Some of these results are doubtful; see the notes after them."], "top_eV": {"r²SCAN+rVV10": 0.97, "rev-vdW-DF2": 0.91, "optB88-vdW": 0.9, "spread": "0.07 eV (7%)"}, "reaction_energy_eV": {"r²SCAN+rVV10": -0.83, "rev-vdW-DF2": -0.69, "optB88-vdW": -0.66, "spread": "0.17 eV (20%)"}, "vibrations": "calculated and estimated", "log10_rate_of_crossing_its_top_per_molecule_per_second": {"r²SCAN+rVV10": [2.5, 4.6, 6.1], "rev-vdW-DF2": [3.3, 5.2, 6.6], "optB88-vdW": [3.4, 5.3, 6.6], "spread": [0.9, 0.7, 0.5]}, "notes_on_the_results": {"doubts": ["In C₂H₅O* → C₂H₅* + O* nothing was followed to the gas. Its products were reached by no joined path, and may still lie far above their lowest places. So the molecule may decompose nearly as fast as it crosses that top.", "Its reaction energy is that of a lower form of the product, to which no way was calculated.", "The layer is crowded, in that its weakest molecule gains 1.0 eV less than a lone one in r²SCAN+rVV10. Any one molecule's loss can relieve that, so a fast loss may only thin the layer."]}}}, "Si₃N₄": {"form": "a layer of C₂H₅O and H from EtOH, held by O–Si bonds, in which each molecule has opened one of the face's own bonds (EtOH → C₂H₅O* + H*)", "doubts": ["Some of these results are doubtful; see the notes after them."], "molecules_in_the_cell": 2, "molecules_per_nm2": 1.7, "height_Å": 3.8, "bonds_to_the_face": {"O–Si": {"for_each_molecule": 1.0, "mean_Å": 1.65}}, "share_of_the_face_hidden_from_above": 0.34, "widest_opening_from_above_Å": 6.7, "widest_opening_with_one_missing_Å": 8.9, "face's_protons_left_in_the_cell": {"N–H": 17}, "energy_of_adding_the_first_eV": {"r²SCAN+rVV10": -1.98, "rev-vdW-DF2": -1.71, "optB88-vdW": -1.88, "HSE06-D3(BJ)": -1.9, "ωB97M-V": -1.98, "spread": "0.27 eV (14%)"}, "notes_on_the_results": {"doubts": ["By r²SCAN+rVV10 this form wouldn't be taken up in 100 s at 100 Pa and then stay for a second, between 100 and 300 °C, so the layer may not form.", "The layer that we call full hides 34% of the face, not counting the face's own groups, and has an opening 6.7 Å wide. One more molecule can be added, and only our criterion on its energy stops the layer there.", "Its first molecule's energy is -1.98 eV in r²SCAN+rVV10, where the separate calculation of its reactions on the clean face gave -1.26, at another site or in another pose or cell."]}}}, "precursor_on_a_full_layer": {"Mo(110)": {"note": "These take the layer as given, though r²SCAN+rVV10 doesn't show it to stay at 150 or 250 or 350 °C.", "cell": "1.54 nm², with 160 atoms in the slab and its layer, 2×2 k-points and a cutoff of 540 eV", "doubts": ["Some of these results are doubtful; see the notes after them."], "whole_molecule": {"held_by": "no bond or hydrogen bond, going by distances", "shortest_distances_Å": {"its H to an inhibitor's H": 2.04}, "height_of_its_Mo_above_the_undisturbed_layer's_highest_heavy_atom_Å": 3.8, "bader_charge_of_the_bound_molecule_e": 0.0, "binding_energy_eV": {"r²SCAN+rVV10": -0.62, "rev-vdW-DF2": -0.53, "optB88-vdW": -0.79, "spread": "0.26 eV (42%)"}, "vibrations": "estimated", "desorption": {"log10_rate_constant_per_second": {"r²SCAN+rVV10": [12.4, "at once", "at once"], "rev-vdW-DF2": ["at once", "at once", "at once"], "optB88-vdW": [10.4, 12.0, 13.0]}}}, "fastest_reaction_by_r²SCAN+rVV10_at_250_C": {"equation": "Mo(PhEt)₂ → C₁₆H₁₉Mo* + H*, by C–H scission", "doubts": ["Some of these results are doubtful; see the notes after them."], "sort": "scission of one of its C–H bonds", "lengths_at_its_top_Å": {"C–H, parting": 1.46}, "barrier_eV": {"r²SCAN+rVV10": 1.26, "rev-vdW-DF2": 1.45, "optB88-vdW": 1.52, "spread": "0.26 eV (21%)"}, "top_eV": {"r²SCAN+rVV10": 0.64, "optB88-vdW": 0.73}, "reaction_energy_eV": {"r²SCAN+rVV10": -0.46, "rev-vdW-DF2": -0.09, "optB88-vdW": -0.33, "spread": "0.37 eV (80%)"}, "vibrations": "estimated", "log10_prefactor_per_second_at_250_C": 12.2, "notes_on_the_results": {"doubts": ["By r²SCAN+rVV10 at 250 °C its H could return within a second, so its rate holds only if that H is carried off.", "Its saddle wasn't followed down to the reactants and the products."]}}, "log10_rate_of_the_fastest_reaction_per_site_per_second": {"r²SCAN+rVV10": [-8.3, -7.2, -6.4], "rev-vdW-DF2": [-11.7, -9.9, -8.7], "optB88-vdW": [-9.4, -8.1, -7.1], "spread": [3.4, 2.7, 2.3]}, "notes_on_the_results": {"doubts": ["The search took the layer to a lower form. Relaxed alone in r²SCAN+rVV10, it lies 0.07 eV lower for the bound precursor, and that energy counts from it. No barrier to the layer's change was calculated."]}}, "Si₃N₄": "It wasn't calculated, since this layer isn't shown to stay at any of these temperatures, by any of the methods."}, "precursor_on_a_layer_with_one_molecule_missing": {"Mo(110)": {"note": "These take the layer as given, though r²SCAN+rVV10 doesn't show it to stay at 150 or 250 or 350 °C.", "cell": "1.54 nm², with 152 atoms in the slab and its layer, 2×2 k-points and a cutoff of 540 eV", "not_searched": ["The products of scission of its Mo–PhEt bond didn't keep their bonds as DFT relaxed them."], "whole_molecule": {"held_by": "no bond or hydrogen bond, going by distances", "shortest_distances_Å": {"its H to an inhibitor's H": 2.24}, "height_of_its_Mo_above_the_undisturbed_layer's_highest_heavy_atom_Å": 3.0, "bader_charge_of_the_bound_molecule_e": 0.0, "binding_energy_eV": {"rev-vdW-DF2": -0.63, "optB88-vdW": -0.93}, "vibrations": "estimated", "desorption": {"log10_prefactor_per_second_at_250_C": 18.4, "log10_rate_constant_per_second": {"rev-vdW-DF2": [12.2, "at once", "at once"], "optB88-vdW": [8.7, 10.6]}}}, "fastest_reaction_by_r²SCAN+rVV10_at_250_C": {"equation": "Mo(PhEt)₂ → C₁₆H₁₉Mo* + H*, by C–H scission", "doubts": ["Some of these results are doubtful; see the notes after them."], "sort": "scission of one of its C–H bonds", "lengths_at_its_top_Å": {"C–H, parting": 1.43}, "barrier_eV": {"rev-vdW-DF2": 1.15, "optB88-vdW": 1.27}, "top_eV": {"r²SCAN+rVV10": 0.25, "rev-vdW-DF2": 0.51, "optB88-vdW": 0.34, "spread": "0.26 eV (104%)"}, "reaction_energy_eV": {"r²SCAN+rVV10": -0.95, "rev-vdW-DF2": -0.64, "optB88-vdW": -0.83, "spread": "0.31 eV (33%)"}, "vibrations": "estimated", "log10_prefactor_per_second_at_250_C": 12.3, "notes_on_the_results": {"doubts": ["By r²SCAN+rVV10 at 250 °C its H could return within a second, so its rate holds only if that H is carried off.", "Its saddle wasn't followed down to the reactants and the products.", "The search met a form of the layer that lies 0.16 eV below the one that it was given, and its energies count from that.", "The search moved inhibitors by up to 1.6 Å across the face, and the energies include that. No barrier to those moves was calculated, so the layer may block more than this shows."]}}, "log10_rate_of_the_fastest_reaction_per_site_per_second": {"r²SCAN+rVV10": [-3.5, -3.3, -3.1], "rev-vdW-DF2": [-6.7, -5.9, -5.3], "optB88-vdW": [-4.6, -4.2, -3.8], "spread": [3.2, 2.6, 2.2]}, "notes_on_the_results": {"doubts": ["The search met a form of the layer that lies 0.16 eV below the one that it was given, and its energies count from that."]}}, "Si₃N₄": "It wasn't calculated, since this layer isn't shown to stay at any of these temperatures, by any of the methods."}}